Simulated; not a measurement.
{"formula": "YZn3Mn4O12", "space_group": "Im-3", "property": "magnetic ordering temperature, exchange couplings and magnons", "method": {"name": "r²SCAN linear response, with a classical Monte Carlo", "program": "The DFT code and UppASD 6.0.2"}, "notes": ["The spins are turned slightly, with all the electrons free to relax, and the energy is mapped on E = −Σ J e·e over pairs of unit vectors, so a positive J favours parallel spins.", "The response leaves out the U with which the crystal was relaxed.", "The Curie–Weiss temperature is much rougher than an ordering temperature, and can have the wrong sign where couplings compete.", "A coupling's neighbours are the number of such pairs that an atom of its first site has, on average.", "The remaining notes are on the crystal's structure and ground state.", "r²SCAN+U can choose the wrong magnetic order, or give one to a crystal that really has none."], "caution": "Some of these results are doubtful; see the notes after them.", "values": {"curie_temperature_K": 171, "mean_field_temperature_K": 192, "curie_weiss_temperature_K": 192, "model_keeps_the_order": true, "magnon_bandwidth_meV": 41, "spin_wave_stiffness_meV_Å2": 167, "exchange_stiffness_pJ_per_m": 4.4, "mean_spins_with_what_they_induce_μB": {"Mn": 3.25}, "chief_couplings": [{"pair": "Mn–Mn", "distance_Å": 3.66, "neighbours": 6, "J_meV": 1.89}, {"pair": "Mn–Mn", "distance_Å": 5.17, "neighbours": 6, "J_meV": 2.38}, {"pair": "Mn–Mn", "distance_Å": 5.17, "neighbours": 6, "J_meV": 1.6}, {"pair": "Mn–Mn", "distance_Å": 6.33, "neighbours": 2, "J_meV": 0.14}, {"pair": "Mn–Mn", "distance_Å": 6.33, "neighbours": 6, "J_meV": -0.09}, {"pair": "Mn–Mn", "distance_Å": 7.31, "neighbours": 6, "J_meV": 2.68}, {"pair": "Mn–Mn", "distance_Å": 8.18, "neighbours": 12, "J_meV": -0.25}, {"pair": "Mn–Mn", "distance_Å": 8.18, "neighbours": 12, "J_meV": -0.09}, {"pair": "Mn–Mn", "distance_Å": 10.34, "neighbours": 12, "J_meV": 0.1}, {"pair": "Mn–Mn", "distance_Å": 10.97, "neighbours": 6, "J_meV": 0.14}, {"pair": "Mn–Mn", "distance_Å": 10.97, "neighbours": 24, "J_meV": 0.0}]}, "structure": {"cell": {"a": 7.313}, "sites": [["Y", "2a", 0, 0, 0], ["Zn", "6b", 0, 0.5, 0.5], ["Mn", "8c", 0.25, 0.25, 0.25], ["O", "24g", 0, 0.183, 0.2951]], "relaxed_in": "r²SCAN+U (U = 1.7 eV on Mn)", "starting_structure": "a calculated one from the Open Quantum Materials Database"}, "ground_state": {"method": "r²SCAN+U", "program": "dft", "energy_above_hull_meV_per_atom": 89, "magnetic_order": "ferromagnetic"}, "notes_on_the_results": {"notes": ["An oxide or a halide without a gap is often a false metal, whose couplings can be far from the real crystal's.", "In this calculation it is a metal.", "All of one atom's couplings add up to: Mn +49.6 meV. The model fades them out between 12 and 24 Å, and each sum is of the faded ones, though the chief couplings are given whole.", "In the model this order is stable against every small turn, so no spiral, canting or other order lies lower.", "The magnons are from linear spin-wave theory without anisotropy. The higher magnons would be broadened by the electrons' spin flips.", "The response is on a k-mesh of 512 points, with a smearing of 0.1 eV.", "A metal's distant couplings converge slowly. In our test on 142 metals of up to 16 atoms, by the force theorem, a k-mesh 1.5 times as fine, with the couplings faded out by 36 Å, changed the mean-field temperature by a median 1%. It changed those stiffnesses and magnon speeds that we would give as values by a median 3%, and one in ten by over 14%, and it reversed the order's stability against small turns in 9 of the metals.", "The remaining notes are on the crystal's structure and ground state.", "The crystal comes out as a metal with its U, which suits insulators: a U favours moments, and an order of charges or orbitals that would open a gap can be missed."]}, "run_times": {"this_property": ["r²SCAN single point (20 atoms, 5×5×5 k-mesh, spin-polarised, light settings): 22 s on 4 vCPUs (Intel Xeon).", "r²SCAN single point with exchange couplings (20 atoms, 8×8×8 k-mesh, spin-polarised): 7.8 min on 8 vCPUs (Intel Xeon).", "UppASD, classical Heisenberg Monte Carlo temperature scan with the model's ground state and spin waves (4 spins and 2,424 couplings per cell, supercells of some thousands of spins): 4.0 min on 2 vCPUs (Intel Xeon).", "Together these used 72 vCPU-minutes."]}}